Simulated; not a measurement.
{"formula": "Cs3BO3", "space_group": "Pbam", "property": "spin–orbit splittings at the band edges", "method": {"name": "r²SCAN with spin–orbit coupling", "program": "dft", "known_error": "In our tests on 11 semiconductors with no atom heavier than tellurium, r²SCAN's split-off energies were typically 5% under the measured ones (in Carrier and Wei, arXiv:cond-mat/0403409), while its gaps are usually too narrow, and its spin splittings have had only one test against measurement (Sakano et al., arXiv:1205.3005)."}, "notes": ["The bands, and so the gap, were made self-consistent with spin–orbit coupling, with no atom moved.", "The crystal has an inversion, which with time reversal keeps every level twofold, so no band's spins are split.", "Coordinates of k are in the reciprocal axes of the conventional cell.", "The remaining notes are on the crystal's structure and ground state.", "A real form can lie above another if it is made at high pressure or temperature. DFT can also misrank two forms, as r²SCAN puts rutile above anatase, and hcp Co above bcc.", "The gap in r²SCAN is typically 20 to 30% too narrow, by our tests."], "values": {"r²SCAN_gap_without_the_coupling_eV": 3.16, "r²SCAN_gap_with_the_coupling_eV": 3.16, "valence_top_at": "zone-boundary point k = (0.5, 0, 0)", "conduction_bottom_at": "Γ", "valence_spin_splitting_meV": 0, "valence_spin_splitting_coefficient_α_eV_Å": 0, "conduction_spin_splitting_meV": 0, "conduction_spin_splitting_coefficient_α_eV_Å": 0}, "structure": {"cell": {"a": 11.004, "b": 11.061, "c": 10.469}, "sites": [["Cs", "4e", 0, 0, 0.184], ["Cs", "4f", 0, 0.5, 0.3154], ["Cs", "4g", 0.0193, 0.3308, 0], ["Cs", "4h", 0.1691, 0.0156, 0.5], ["Cs", "8i", 0.2467, 0.744, 0.2495], ["B", "4g", 0.2441, 0.5338, 0], ["B", "4h", 0.0342, 0.7556, 0.5], ["O", "4g", 0.1655, 0.1214, 0], ["O", "4h", 0.1204, 0.6638, 0.5], ["O", "8i", 0.0069, 0.1971, 0.3839], ["O", "8i", 0.1977, 0.4919, 0.1162]], "relaxed_in": "r²SCAN", "starting_structure": "a calculated one from the Materials Project"}, "ground_state": {"method": "r²SCAN", "program": "dft", "energy_above_hull_meV_per_atom": 6, "magnetic_order": "none"}, "notes_on_the_results": {"notes": ["Without the coupling, neither edge is a threefold level that lies clear of the other bands, so no split-off energy is given.", "The remaining notes are on the crystal's structure and ground state.", "The crystal lies 6 meV per atom above another structure of this formula, one from our own calculations in space group Cmcm."]}, "run_times": {"this_property": ["r²SCAN+SOC single point with band energies (56 atoms, 8 k-points, with a search for the band edges over many further k-points): 72 s on 16 vCPUs (AMD EPYC)."]}}